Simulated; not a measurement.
{"formula": "CuAl3As2Se2", "space_group": "P-4m2", "property": "point defect", "of": {"defect": "As vacancy"}, "method": {"name": "r²SCAN supercell at one k-point, searched from several starting structures in PBEsol, corrected for its size, and set against HSE06's band edges", "program": "VASP 6.6.1, with our DFT code for the band edges and the permittivity, and pydefect 0.10.1 for the correction", "known_error": "Seven anion vacancies' levels were 0.6 eV from measured ones on average; formation energies were 0.5 eV off for Schottky and Frenkel pairs, nearly all in halides, and a like calculation of neutral oxygen vacancies was 0.8 eV off."}, "notes": ["Charges from +3 to −3 were calculated, in a supercell of 64 atoms whose images lie 11.2 Å apart. There, at one mean-value k-point, away from Γ, VASP relaxed 20 defect structures with PBEsol, and then, with r²SCAN, the best at each charge that the defect held. A relaxation stops, often at its first step in the second functional, once it is predicted to gain under 4 meV more in the first or 8 meV in the second, and that gain is counted. One that runs out of steps may have up to 50 meV left. The size correction (after Kumagai and Oba) uses a static permittivity of 9.4 to 9.7 by axis.", "The remaining notes are on the crystal's structure and ground state.", "r²SCAN puts Cu's and Ag's filled d levels too high, so such a compound's gap is typically 0.6 to 1.1 eV too narrow, and can close."], "caution": "Some of these results are doubtful; see the notes after them.", "values": {"host_band_gap_eV": 2.03, "stable_charges": [1, -1, -2], "further_charges_may_be_stable": true, "transition_levels": [{"charges": "+1/-1", "above_valence_band_eV": 0.95, "below_conduction_band_eV": 1.08}, {"charges": "-1/-2", "above_valence_band_eV": 1.95, "below_conduction_band_eV": 0.08}], "formation_energy_with_fermi_level_at_valence_band_top_eV": {"+1": 3.09, "0": 4.4, "-1": 4.99, "-2": 6.94, "-3": 9.03}, "formation_energy_with_fermi_level_in_mid_gap_eV": 3.98, "growth_for_these_energies": {"favours_the_defect": "most", "chemical_potentials_from_elements_at_0_K_eV": {"As": -0.22}, "in_equilibrium_with": ["the phases into which the crystal would decompose, in its place", "elemental Cu", "solid AlAs from the Materials Project", "solid CuAlSe₂ from the Materials Project", "solid CuAl₅Se₈ (structure by analogy)"]}, "opposite_growth": {"chemical_potentials_from_elements_at_0_K_eV": {"As": 0.0}, "in_equilibrium_with": ["the phases into which the crystal would decompose, in its place", "elemental As"], "adds_to_formation_energy_eV": 0.22}, "unpaired_electrons": {"+1": 0, "-1": 0, "-2": 1}, "capture_of_a_carrier": {"charge_before": 0, "captures": "hole", "zero_phonon_line_eV": 1.31, "relaxation_energy_eV": 0.38, "mean_phonon_energy_meV": 25, "huang_rhys_factor": 15.1, "classical_barrier_to_nonradiative_capture_eV": 0.56, "emission_peak_if_radiative_eV": 0.92, "emission_width_at_300_K_eV": 0.34}}, "structure": {"cell": {"a": 3.972, "c": 11.271}, "sites": [["Cu", "1a", 0, 0, 0], ["Al", "1d", 0, 0, 0.5], ["Al", "2f", 0.5, 0.5, 0.2469], ["As", "2g", 0, 0.5, 0.3728], ["Se", "2g", 0, 0.5, 0.8779]], "relaxed_in": "r²SCAN", "starting_structure": "a calculated one, made by putting other elements into a structure from the Materials Project or the Crystallography Open Database and relaxing it with the learned potential PET-OMat"}, "ground_state": {"method": "r²SCAN", "program": "our DFT code", "energy_above_hull_meV_per_atom": 10, "magnetic_order": "none"}, "notes_on_the_results": {"notes": ["Aligned by the mean electrostatic potential, HSE06's valence-band top lies 0.62 eV below r²SCAN's, and its conduction-band bottom 0.02 eV above r²SCAN's, whose gap is 1.39 eV with the supercell's settings. Unless it is said below, a deep level stays put while those edges move, so its depth changes by that edge's shift.", "The level (+1/−1) takes more than one electron at once (negative U), and there the charge 0 lies 0.36 eV higher.", "At a charge of +1, one Al atom nearby moves 1.2 Å away from the site, and then has 2 Se at 2.38 Å, 1 As at 2.42 Å and 2 Cu at 2.76 Å. At a charge of −1, its 4 nearest Al (at first 2.45 Å away) move about 0.35 Å inwards. At a charge of −2, with one unpaired electron and 51% of the atoms' spin on four Al, one Se and one As, its 4 nearest Al (at first 2.45 Å away) move about 0.5 Å inwards.", "These energies put the crystal 10 meV per atom above its competing phases of other formulas, which is within the functional's error, so it is taken as level with them, which narrows the chemical potentials' range or fixes them.", "At a charge of 0 the defect can capture a hole from the valence-band top, which frees 1.31 eV. The atoms then move, by 4.1 amu^½ Å in mass-weighted distance, and give 0.38 eV to phonons, so the emission peaks at 0.92 eV. Of that relaxation, 0.02 eV is the correction for the cell's size, mostly for the ions' polarisation beyond it. The motion and its forces are only those within the cell. By the forces that set off that motion, the phonons' mean energy is 25 meV, and so the Huang–Rhys factor is 15. That makes the band 0.23 eV wide at half its height in the cold, and 0.34 eV at 300 K. The two states' parabolas cross 0.56 eV up, which is the classical barrier to capture without light. Any error in HSE06's gap passes into these energies. This capture is at the level (+1/0), 1.31 eV above the valence-band top and 0.72 eV below the conduction-band bottom. That isn't among the levels above, since the state at a charge of 0 misses being stable by 0.36 eV where it comes nearest. In that state, with one unpaired electron and 51% of the atoms' spin on two Al and one Se, one Al atom nearby moves 1.3 Å away from the site, and then has 2 Se at 2.39 Å, 1 As at 2.43 Å and 2 Cu at 2.72 Å, while one other Al atom moves 0.7 Å towards the site. Stiff modes rule the phonons' mean energy, so the Huang–Rhys factor is a lower bound. In our tests in GaN, this method's emission peaks were 0.15 to 0.9 eV too low.", "That near the conduction-band bottom, and at so high a charge, (−1/−2) may not lie in the gap at all, given the error of the correction for the cell's size.", "With the Fermi level at the valence-band top, Se on As's site and a distant vacancy of Se together cost 1.4 eV less, so there this vacancy may turn into such a pair.", "The size correction reaches 1.8 eV, so the energy at a charge of −3 is less sure. Only the nearest neighbours are listed, so longer bonds may be left out."]}, "run_times": {"this_property": ["Our DFT code, r²SCAN single point (8 atoms, 50 k-points): 8 s on 4 vCPUs (AMD EPYC).", "Our DFT code, HSE06 single point with band energies (8 atoms, 147 k-points, bands at 3 k-points): 88 s on 16 vCPUs (AMD EPYC).", "Our DFT code, r²SCAN single point with band energies (8 atoms, 150 k-points, bands at 4 k-points): 13 s on 4 vCPUs (AMD EPYC).", "Our DFT code, r²SCAN DFPT Γ-point phonons, permittivity and Born charges with their ground state (8 atoms, 128 k-points, further k-points of its own for the field's response): 41 s on 16 vCPUs (AMD EPYC).", "pydefect, finite-size charge corrections, 23 runs: 2 to 4 s each on 4 vCPUs, summing to 59 s.", "Its runs, timed or not, include those on the perfect crystal, and any on an element, but not those behind its hull of competing phases."]}}